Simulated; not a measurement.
{"title": "A matched pair for the selective deposition of HfO₂: HfCl₄, with IiPr as the inhibitor, on W(110) and on Si₃N₄", "precursor": "HfCl₄ [hafnium tetrachloride]", "inhibitor": "IiPr [1,3-diisopropylimidazol-2-ylidene]", "series": ["Selective deposition: HfCl₄ [hafnium tetrachloride], after each inhibitor, on two surfaces. The first is bare W(110), and the second is amorphous Si₃N₄ with 4.3 NH₂ and 4.3 NH per nm²"], "method": "Plane-wave PAW DFT, on periodic slabs. Learned potentials quenched any glass and proposed the poses and paths, and r²SCAN+rVV10 refined the lowest, so it gives the structures, bond lengths and charges. The other functionals' energies are single points on those structures, with hybrids only where the slab has a gap. A lower pose or path may exist, and only a few sorts of first reaction were searched. On a layer those were up to three sorts at what is left of the surface, and one attack on the inhibitor.", "known_errors": "Such calculations failed our test of whether they predict a measured selectivity. A kinetic rule, which we fixed beforehand, turned their energies into a call of growth on one surface, on the other, or with no selectivity. It was right for 22 of 50 published cases (44%), where always saying “no selectivity” is right for 25. Of the 25 selective cases it got 6 and had 3 backwards, and it called 9 of the other 25 selective. Where all the functionals agreed it was right for 19 of 38. On 24 further cases it got 11, as does that same guess. This tests the slabs, the energies and that rule together, and says nothing of any one energy's accuracy. The simpler comparisons of rates that are given here weren't tested themselves, and neither they nor the methods' agreement should be read as a forecast of whether or where a film grows. Each surface is one small, ideal patch, which is taken to stay as it is. A rate is that of the most reactive site that was found, however scarce, so a face with few such sites can seem as reactive as one with many. Steps, grain boundaries, dirt, later reactions, the precursor's decomposition in the gas and the growth of nuclei are left out, so a ratio of first steps' rates isn't a film's selectivity. This method's transition states missed our check against measurements: r²SCAN+rVV10 put 18 of 19, mostly of small molecules on silicon and metals, lower against the gas than experiments do, and was off by 0.38 eV on average (76% of their mean size, or 3.7 decades in a rate at 250 °C), and rev-vdW-DF2 by 0.30 eV (59%). A second check judged r²SCAN+rVV10's mean errors by pass marks that we fixed beforehand. Its measurements are mostly of small molecules, and its desorptions mostly of weakly bound ones, near 200 K. The 55 free-energy barriers to desorption from metals were 22% off, mostly too high, which passes, but is no better than guessing one value for all (rev-vdW-DF2 was 30% off, mostly too low, and misses). Without Au and Ag r²SCAN+rVV10's error is 32%, which would miss. The 31 on bare oxides and graphite were 18% off, which passes (rev-vdW-DF2 was 29% off, and misses). The 20 prefactors of desorption were 1.5 decades off, mostly too high, which only just passes, but is no better than guessing one value for all. The 16 free-energy barriers to a first reaction on metals were 26% off, mostly too low, which misses (rev-vdW-DF2 was 26% off, mostly too low, and misses). The 14 free-energy barriers to a layer's decomposition on metals were 51% off, mostly too high, which misses, and is no better than guessing one value for all (rev-vdW-DF2 was 50% off, and misses). The worst was four times too high, in a perfect layer that left its fragments no free site, and 3 more layers gave no value. The 10 chances that a precursor reacts at a collision were 4.2 decades off, too high in 8, which misses, and is no better than guessing one value for all (rev-vdW-DF2 was 4.0 decades off, too high in 8, and misses). About half of those references are our estimates from the dose that saturates a face, whereas the calculation is for its best site. The 12 chances that H₂ or CH₄ reacts at a collision with a metal were 1.6 decades off, too high in 12, which passes (rev-vdW-DF2 was 1.0 decades off, too high in 10, and passes). The 43 full layers' densities were 27% off, which misses. On metals the outcome was right for 42 of 43 molecules that react on heating, and 18 of 27 that leave whole, which misses. Another 5 of its slowest cases hadn't ended. No rate was checked for a precursor of Mo, Ru or Hf, on a native oxide, or for any precursor on a layer. The Si₃N₄ slab isn't in its lowest form. The values here count from the slab as it was prepared, unless they say otherwise.", "definitions": "Energies are electronic ones, in eV, with no zero-point term. A binding energy, a top and a reaction energy count from the surface and the molecule apart, and are negative where they lie lower. A reaction's top is its highest saddle, or what stands in for one, and its products may lie higher still. Its barrier is that top above the whole molecule's bound state, as it's given. No barrier was searched between that state and the gas or a path's start, so the desorption barrier is taken as the binding's size. A reaction's values are those of the site where its path was followed, and its product may lie lower at another. A table of the fastest reaction's rates takes each method's own fastest at each temperature. But on a layer each reaction's way in from the gas was followed too, and gives the top where it's the harder step. A star marks what is bound to the surface, and ·H a molecule or ligand that has taken up a hydrogen.", "rates": {"about": "Rates are by transition-state theory, from each named method's energies on r²SCAN+rVV10's structures, with a value for each temperature. The spread is the range of the methods' logarithms. rev-vdW-DF2 and optB88-vdW are close kin, so their agreement shows little. Gases are ideal, with their translation, rigid rotation, symmetry number and spin. Calculated vibrations are r²SCAN+rVV10's harmonic ones, of the whole molecule and of the surface's light atoms that it engages. A small imaginary one counts as real, and any under 50 cm⁻¹ is raised to that. Vibrations from the clean face are r²SCAN+rVV10's harmonic ones for the same sort of state without the inhibitor, so they leave out any entropy that crowding takes. Estimated vibrations come from a rule of ours, which turns a gas's rigid motions into soft vibrations and is fitted to calculated ones, so their prefactors are only typical ones. On 919 calculated states, most of them outside that fit, it misses the free energy's thermal part by 12% on average (about 13-fold in a rate at 280 °C), and by far more with bulky ligands, so it's shifted to match a like calculated state where there is one. Every site is taken to cover 0.2 nm², to match the calculated one, to ignore its neighbours and to trap each molecule that strikes it while it's empty. Desorption follows from that by detailed balance. “At once” marks a constant over kT/h, about 10¹³ s⁻¹, where this theory fails and no spread is given. A reaction's rate is how fast an unreacted site is converted for good, if that were its only reaction. A product can fall back until its by-product leaves, or until a further step uses it up, which is assumed to take a second. Only the time that a site spends unreacted is counted, so a rate can exceed that step's. An H atom that splits off an arriving molecule on a metal is assumed not to return. The rate includes the wait for a molecule, so it can't exceed the collisions, and methods that all reach that limit may still differ on the barrier. Tunnelling, other conformers and a weakly bound molecule's free gliding are left out, so the spread isn't the whole error. These are single steps on an ideal face, and not rates of growth.", "celsius": [150, 250, 350], "pressures_Pa": {"precursor": 10, "inhibitor": 100}}, "surfaces": {"W(110)": {"is": "bare W(110)", "work_function_eV": {"r²SCAN+rVV10": 4.99}}, "Si₃N₄": {"is": "amorphous Si₃N₄ with 4.3 NH₂ and 4.3 NH per nm²", "note": "This is one patch of 1.2 nm² of one glass, whose sites differ from each other and from other patches'. Its top has tetrahedra that share an edge, which may be unusually reactive.", "slab's_band_edges_from_the_vacuum_eV": {"r²SCAN+rVV10": {"highest_filled": -4.53, "lowest_empty": -0.76}, "HSE06-D3(BJ)": {"highest_filled": -5.15, "lowest_empty": -0.75}}}}, "precursor_on_the_clean_surfaces": {"W(110)": {"cell": "1.13 nm², 64 atoms before the gas, 3×3 k-points and 510 eV", "whole_molecule": {"held_by": "4 bonds between its Hf and the face's W and 3 bonds between its Cl and the face's W", "shortest_distances_Å": {"its Hf to the face's W": 2.76, "its Cl to the face's W": 2.51}, "its_most_stretched_bond": "Hf–Cl, by 10%", "bader_charge_of_the_bound_molecule_e": -0.65, "binding_energy_eV": {"r²SCAN+rVV10": -3.09, "rev-vdW-DF2": -2.74, "optB88-vdW": -2.7, "spread": "0.39 eV (13%)"}, "vibrations": "calculated", "desorption": {"log10_prefactor_per_second_at_250_C": 17.4, "log10_rate_constant_per_second": {"r²SCAN+rVV10": [-18.1, -11.3, -6.7], "rev-vdW-DF2": [-14.0, -8.0, -3.9], "optB88-vdW": [-13.5, -7.6, -3.6], "spread": [4.6, 3.7, 3.1]}}}, "fastest_reaction_by_r²SCAN+rVV10_at_250_C": {"equation": "HfCl₄ → HfCl₃* + Cl*", "doubts": ["Some of these results are doubtful; see the notes after them."], "sort": "scission of its Hf–Cl bond", "lengths_at_its_top_Å": {"Hf–Cl, parting": 3.27}, "bader_charge_of_the_gas's_atoms_at_its_end_e": -1.16, "barrier_eV": {"r²SCAN+rVV10": 0.07, "rev-vdW-DF2": 0.12, "optB88-vdW": 0.26, "spread": "0.19 eV"}, "top_eV": {"r²SCAN+rVV10": -3.02, "rev-vdW-DF2": -2.62, "optB88-vdW": -2.44, "spread": "0.58 eV (19%)"}, "reaction_energy_eV": {"rev-vdW-DF2": -2.66, "optB88-vdW": -2.48}, "vibrations": "calculated", "log10_prefactor_per_second_at_250_C": 12.2, "notes_on_the_results": {"doubts": ["By r²SCAN+rVV10 at 250 °C its product mostly falls back, so its rate rests on the assumed further step, and would be higher if that is quicker, as when its parts move apart on the metal or one of them desorbs."]}}, "log10_rate_of_the_fastest_reaction_per_site_per_second": {"r²SCAN+rVV10": [-0.8, -0.7, -0.6], "rev-vdW-DF2": [-1.3, -1.1, -1.0], "optB88-vdW": [-3.1, -2.6, -2.2], "spread": [2.3, 1.9, 1.6]}}, "Si₃N₄": {"cell": "1.16 nm², 105 atoms before the gas, 1×1 k-points and 510 eV", "whole_molecule": {"held_by": "2 bonds between its Hf and the face's N and 1 hydrogen bond between its Cl and the face's H", "shortest_distances_Å": {"its Hf to the face's N": 2.32, "its Cl to the face's H": 2.37}, "its_most_stretched_bond": "Hf–Cl, by 7%", "bader_charge_of_the_bound_molecule_e": -0.2, "binding_energy_eV": {"r²SCAN+rVV10": -2.08, "rev-vdW-DF2": -1.84, "optB88-vdW": -2.03, "HSE06-D3(BJ)": -2.35, "ωB97M-V": -2.29, "spread": "0.51 eV (25%)"}, "vibrations": "calculated", "desorption": {"log10_prefactor_per_second_at_250_C": 17.7, "log10_rate_constant_per_second": {"r²SCAN+rVV10": [-5.6, -1.1, 1.9], "rev-vdW-DF2": [-2.8, 1.1, 3.8], "optB88-vdW": [-5.0, -0.7, 2.3], "HSE06-D3(BJ)": [-8.9, -3.8, -0.3], "ωB97M-V": [-8.2, -3.2, 0.1], "spread": [6.1, 4.9, 4.1]}}}, "fastest_reaction_by_r²SCAN+rVV10_at_250_C": {"equation": "N–H* + HfCl₄ → N–HfCl₃* + HCl", "sort": "exchange of its Cl with the face's N–H", "lengths_at_its_top_Å": {"N–H, parting": 1.52, "Hf–Cl, parting": 4.18, "Hf–N, forming": 2.13}, "barrier_eV": {"r²SCAN+rVV10": 0.79, "rev-vdW-DF2": 0.77, "optB88-vdW": 0.8, "HSE06-D3(BJ)": 0.85, "ωB97M-V": 0.97, "spread": "0.20 eV (25%)"}, "top_eV": {"r²SCAN+rVV10": -1.29, "rev-vdW-DF2": -1.07, "optB88-vdW": -1.22, "HSE06-D3(BJ)": -1.5, "ωB97M-V": -1.33, "spread": "0.43 eV (33%)"}, "reaction_energy_with_the_by_product_in_the_gas_eV": {"r²SCAN+rVV10": -0.81, "rev-vdW-DF2": -0.64, "optB88-vdW": -0.76, "HSE06-D3(BJ)": -1.02, "ωB97M-V": -0.99, "spread": "0.38 eV (47%)"}, "desorption_barrier_of_the_by_product_eV": {"r²SCAN+rVV10": 0.48, "rev-vdW-DF2": 0.44, "optB88-vdW": 0.48, "HSE06-D3(BJ)": 0.49, "ωB97M-V": 0.37, "spread": "0.12 eV (25%)"}, "vibrations": "calculated", "log10_prefactor_per_second_at_250_C": 12.0}, "log10_rate_of_the_fastest_reaction_per_site_per_second": {"r²SCAN+rVV10": [2.4, 4.0, 4.1], "rev-vdW-DF2": [3.1, 4.1, 4.1], "optB88-vdW": [2.3, 4.0, 4.1], "HSE06-D3(BJ)": [1.6, 3.9, 4.1], "ωB97M-V": [1.7, 3.7, 4.0], "spread": [1.5, 0.4, 0.1]}}}, "inhibitor_on_the_clean_surfaces": {"W(110)": {"cell": "1.13 nm², 64 atoms before the gas, 3×3 k-points and 510 eV", "whole_molecule": {"held_by": "7 bonds between its C and the face's W and 2 bonds between its N and the face's W", "shortest_distances_Å": {"its C to the face's W": 2.13, "its N to the face's W": 2.12}, "its_most_stretched_bond": "C–N, by 8%", "bader_charge_of_the_bound_molecule_e": -1.22, "binding_energy_eV": {"r²SCAN+rVV10": -4.06, "rev-vdW-DF2": -3.54, "optB88-vdW": -3.38, "spread": "0.68 eV (17%)"}, "vibrations": "calculated", "desorption": {"log10_prefactor_per_second_at_250_C": 20.0, "log10_rate_constant_per_second": {"r²SCAN+rVV10": [-28.5, -19.2, -12.9], "rev-vdW-DF2": [-22.3, -14.2, -8.7], "optB88-vdW": [-20.4, -12.7, -7.4], "spread": [8.1, 6.5, 5.5]}}}, "fastest_reaction_by_r²SCAN+rVV10_at_250_C": {"equation": "IiPr → C₉H₁₅N₂* + H*, by C–H scission", "sort": "scission of one of its C–H bonds", "lengths_at_its_top_Å": {"C–H, parting": 1.46}, "bader_charge_of_the_gas's_atoms_at_its_end_e": -2.03, "barrier_eV": {"r²SCAN+rVV10": 0.52, "rev-vdW-DF2": 0.51, "optB88-vdW": 0.59, "spread": "0.08 eV (15%)"}, "top_eV": {"r²SCAN+rVV10": -3.53, "rev-vdW-DF2": -3.03, "optB88-vdW": -2.79, "spread": "0.74 eV (21%)"}, "reaction_energy_eV": {"r²SCAN+rVV10": -4.52, "rev-vdW-DF2": -3.93, "optB88-vdW": -3.73, "spread": "0.79 eV (17%)"}, "vibrations": "calculated", "log10_prefactor_per_second_at_250_C": 12.6}, "log10_rate_of_the_fastest_reaction_per_site_per_second": {"r²SCAN+rVV10": [5.3, 5.3, 5.2], "rev-vdW-DF2": [5.3, 5.3, 5.2], "optB88-vdW": [5.3, 5.3, 5.2], "spread": [0.0, 0.0, 0.0]}}, "Si₃N₄": {"cell": "2.33 nm², 210 atoms before the gas, 1×1 k-points and 510 eV", "whole_molecule": {"held_by": "2 hydrogen bonds between its C and the face's H", "shortest_distances_Å": {"its C to the face's H": 2.12}, "bader_charge_of_the_bound_molecule_e": 0.03, "binding_energy_eV": {"r²SCAN+rVV10": -1.09, "rev-vdW-DF2": -1.04, "optB88-vdW": -1.28, "HSE06-D3(BJ)": -1.21, "ωB97M-V": -1.16, "spread": "0.24 eV (22%)"}, "vibrations": "calculated", "desorption": {"log10_prefactor_per_second_at_250_C": 17.6, "log10_rate_constant_per_second": {"r²SCAN+rVV10": [6.0, 8.2, 9.7], "rev-vdW-DF2": [6.5, 8.7, 10.1], "optB88-vdW": [3.6, 6.3, 8.1], "HSE06-D3(BJ)": [4.5, 7.0, 8.7], "ωB97M-V": [5.1, 7.5, 9.1], "spread": [2.9, 2.4, 2.0]}}}, "fastest_reaction_by_r²SCAN+rVV10_at_250_C": {"equation": "N–H* + IiPr → N* and (IiPr·H)*", "doubts": ["Some of these results are doubtful; see the notes after them."], "sort": "protonation of its carbene by the face's N–H", "lengths_at_its_top_Å": {"N–H, parting": 1.39, "H–C, forming": 1.35}, "bader_charge_of_the_gas's_atoms_at_its_end_e": 0.57, "barrier_eV": {"r²SCAN+rVV10": 0.46, "rev-vdW-DF2": 0.48, "optB88-vdW": 0.48, "HSE06-D3(BJ)": 0.53, "ωB97M-V": 0.59, "spread": "0.13 eV (28%)"}, "top_eV": {"r²SCAN+rVV10": -0.63, "rev-vdW-DF2": -0.56, "optB88-vdW": -0.8, "HSE06-D3(BJ)": -0.68, "ωB97M-V": -0.57, "spread": "0.24 eV (38%)"}, "reaction_energy_eV": {"r²SCAN+rVV10": -0.82, "rev-vdW-DF2": -0.75, "optB88-vdW": -1.01, "HSE06-D3(BJ)": -0.86, "ωB97M-V": -0.84, "spread": "0.26 eV (32%)"}, "vibrations": "calculated", "log10_prefactor_per_second_at_250_C": 12.3, "notes_on_the_results": {"doubts": ["By r²SCAN+rVV10 at 250 °C its product mostly falls back, so its rate rests on the assumed further step, and would be higher if that is quicker."]}}, "log10_rate_of_the_fastest_reaction_per_site_per_second": {"r²SCAN+rVV10": [-4.8, -6.3, -7.4], "rev-vdW-DF2": [-5.6, -7.0, -8.0], "optB88-vdW": [-4.1, -4.5, -5.8], "HSE06-D3(BJ)": [-5.1, -5.9, -7.0], "ωB97M-V": [-4.9, -6.1, -7.2], "spread": [1.5, 2.5, 2.2]}}}, "inhibitor_layers": {"W(110)": {"form": "a layer of C₉H₁₅N₂ from IiPr, held by C–W and N–W bonds (IiPr → C₉H₁₅N₂* + ½ H₂)", "molecules_in_the_cell": 2, "molecules_per_nm2": 1.3, "height_Å": 4.9, "bonds_to_the_face": {"N–W": {"for_each_molecule": 2.0, "mean_Å": 2.13}, "C–W": {"for_each_molecule": 8.0, "mean_Å": 2.37}}, "share_of_the_face_hidden_from_above": 0.71, "widest_opening_from_above_Å": 3.4, "widest_opening_with_one_missing_Å": 6.7, "energy_of_adding_the_first_eV": {"r²SCAN+rVV10": -3.84, "rev-vdW-DF2": -3.42, "optB88-vdW": -3.24, "spread": "0.60 eV (16%)"}}, "Si₃N₄": {"no_layer": "No layer was built, since by r²SCAN+rVV10 the whole molecule leaves within a second even at 100 °C, and no reaction that was found would leave a lasting product within an hour at 1 kPa and up to 400 °C."}}, "precursor_on_a_full_layer": {"W(110)": {"cell": "1.48 nm², with 136 atoms in the slab and its layer, 2×2 k-points and a cutoff of 510 eV", "not_searched": ["No further reaction was searched, since in the learned potential the precursor reacts freely with the face itself."], "whole_molecule": {"held_by": "bonding of its Hf to the face's W and bonding of its Cl to the face's W", "shortest_distances_Å": {"its Cl to the face's W": 2.55, "its Hf to the face's W": 2.75}, "height_of_its_Hf_above_the_undisturbed_layer's_highest_heavy_atom_Å": -2.3, "bader_charge_of_the_bound_molecule_e": -0.91, "binding_energy_eV": {"r²SCAN+rVV10": -2.37, "rev-vdW-DF2": -2.07, "optB88-vdW": -2.15, "spread": "0.30 eV (13%)"}, "vibrations": "estimated", "desorption": {"log10_prefactor_per_second_at_250_C": 18.3, "log10_rate_constant_per_second": {"r²SCAN+rVV10": [-9.1, -3.9, -0.3], "rev-vdW-DF2": [-5.6, -1.0, 2.1], "optB88-vdW": [-6.6, -1.8, 1.4], "spread": [3.5, 2.9, 2.4]}}}, "fastest_reaction_by_r²SCAN+rVV10_at_250_C": {"equation": "HfCl₄ → HfCl₃* + Cl*", "doubts": ["Some of these results are doubtful; see the notes after them."], "sort": "scission of its Hf–Cl bond", "lengths_at_its_top_Å": {"Hf–Cl, parting": 2.76}, "barrier_eV": {"r²SCAN+rVV10": 0.03, "rev-vdW-DF2": 0.02, "optB88-vdW": 0.03, "spread": "0.01 eV"}, "top_eV": {"r²SCAN+rVV10": -2.34, "rev-vdW-DF2": -2.04, "optB88-vdW": -2.12, "spread": "0.30 eV (13%)"}, "reaction_energy_eV": {"r²SCAN+rVV10": -2.6, "rev-vdW-DF2": -2.26, "optB88-vdW": -2.29, "spread": "0.34 eV (13%)"}, "vibrations": "from the clean face and estimated", "log10_prefactor_per_second_at_250_C": 13.1, "notes_on_the_results": {"doubts": ["By r²SCAN+rVV10 at 250 °C its product mostly falls back, so its rate rests on the assumed further step, and would be higher if that is quicker."]}}, "log10_rate_of_the_fastest_reaction_per_site_per_second": {"r²SCAN+rVV10": [2.8, 2.3, 2.1], "rev-vdW-DF2": [2.3, 1.9, 1.7], "optB88-vdW": [1.6, 1.4, 1.2], "spread": [1.2, 0.9, 0.9]}}}, "precursor_on_a_layer_with_one_molecule_missing": {"W(110)": {"cell": "1.48 nm², with 110 atoms in the slab and its layer, 2×2 k-points and a cutoff of 510 eV", "not_searched": ["No further reaction was searched, since in the learned potential the precursor reacts freely with the face itself."], "whole_molecule": {"held_by": "bonding of its Hf to the face's W and bonding of its Cl to the face's W", "shortest_distances_Å": {"its Cl to the face's W": 2.6, "its Hf to the face's W": 2.54}, "height_of_its_Hf_above_the_undisturbed_layer's_highest_heavy_atom_Å": -1.3, "bader_charge_of_the_bound_molecule_e": -0.95, "binding_energy_eV": {"r²SCAN+rVV10": -3.27, "rev-vdW-DF2": -2.89, "optB88-vdW": -2.94, "spread": "0.38 eV (12%)"}, "vibrations": "estimated", "desorption": {"log10_prefactor_per_second_at_250_C": 18.3, "log10_rate_constant_per_second": {"r²SCAN+rVV10": [-20.0, -12.6, -7.7], "rev-vdW-DF2": [-15.4, -9.0, -4.6], "optB88-vdW": [-16.0, -9.4, -5.0], "spread": [4.6, 3.6, 3.1]}}}, "fastest_reaction_by_r²SCAN+rVV10_at_250_C": {"equation": "HfCl₄ → its products* (Hf–Cl parted)", "doubts": ["Some of these results are doubtful; see the notes after them."], "sort": "the reaction of a pose as DFT relaxed it", "reaction_energy_eV": {"r²SCAN+rVV10": -3.08, "rev-vdW-DF2": -2.7, "optB88-vdW": -2.65, "spread": "0.43 eV (14%)"}, "vibrations": "estimated", "notes_on_the_results": {"doubts": ["No barrier was found on the path to its product. By r²SCAN+rVV10 at 250 °C its product mostly falls back, so its rate rests on the assumed further step, and would be higher if that is quicker.", "That nothing hinders its way from the gas is the learned potential's finding alone."]}}, "log10_rate_of_the_fastest_reaction_per_site_per_second": {"r²SCAN+rVV10": [-2.3, -1.8, -1.4], "rev-vdW-DF2": [-2.3, -1.8, -1.4], "optB88-vdW": [-3.5, -2.7, -2.2], "spread": [1.2, 0.9, 0.8]}}}, "comparison": {"about": "These are calculated steps on ideal slabs, and no forecast of whether or where a film grows, even where the methods agree. A rule that we built on such steps called 22 of 50 published cases of selective deposition rightly (44%), where always saying “no selectivity” gets 25. What follows comes from the same states as the rates above. The precursor's uptake is how often an empty site gains it for at least a second. Where the bound molecule stays that long, every collision is assumed to count, less any that a calculated saddle before that state turns back. Otherwise it's the collisions times the chance of its likeliest reaction that leaves its central atom there. It has a range where a product can fall back or carry that atom off, or where the whole molecule, if it ignored its neighbours, would fill most sites but leaves within a second, as the further step that uses that state up takes a second or no time. Where r²SCAN+rVV10 has a by-product leave within that second, its calculated exit is the further step, and gives no range. By our own criterion the inhibitor stays where a lone molecule takes the layer's form within 100 s at 100 Pa, and then can't return to the gas within a second. A form that loses an H to a metal, or an acidic one to a bare metallic nitride's N or a metal's adsorbed O (whose hop to the metal is assumed), stays instead unless it's over 0.2 eV uphill in free energy, with that H adsorbed or gone as H₂ at 0.1 Pa, and always where we lack the H's energy. The layer is then taken to be complete, unless heat removes one of its molecules, or takes one over the top of a scission on a metal (other than a β hydrogen's), within a second, which may only thin it, and the precursor then has no rate. Nor has it where a form that wouldn't last crosses such a top, or loses one of two fragments other than H, sooner than it returns to the gas. Otherwise, where no form stays the surface is taken to be clean, though a few molecules may still break there, and where only another form does, whose layer wasn't calculated, the precursor has no rate. A layer is full by our own cut-off on what a further molecule gains, and a missing molecule's site is as it was before the inhibitor came. Further bonds, cross-links and reactions of a molecule's leftover ligands are left out, and only a few sorts of loss were searched. A form that has given off a by-product is assumed not to return, though on a hydroxylated oxide it might, by taking a neighbouring OH's proton.", "the_inhibitor's_fate": {"W(110)": {"note": "These leave out its decomposition, which has no calculated rate.", "r²SCAN+rVV10": ["stays unless it decomposes", "stays unless it decomposes", "stays unless it decomposes"], "rev-vdW-DF2": ["stays unless it decomposes", "stays unless it decomposes", "stays unless it decomposes"], "optB88-vdW": ["stays unless it decomposes", "stays unless it decomposes", "stays unless it decomposes"]}, "Si₃N₄": {"r²SCAN+rVV10": ["doesn't stay", "doesn't stay", "doesn't stay"], "rev-vdW-DF2": ["doesn't stay", "doesn't stay", "doesn't stay"], "optB88-vdW": ["doesn't stay", "doesn't stay", "doesn't stay"], "HSE06-D3(BJ)": ["doesn't stay", "doesn't stay", "doesn't stay"], "ωB97M-V": ["doesn't stay", "doesn't stay", "doesn't stay"]}}, "log10_of_the_precursor's_uptake_on_W(110)_over_that_on_Si₃N₄": {"without the inhibitor": {"r²SCAN+rVV10": [0.0, 0.0, 0.0], "rev-vdW-DF2": [0.0, 0.0, 0.0], "optB88-vdW": [0.0, 0.0, 0.0], "spread": [0.0, 0.0, 0.0]}}, "at_250_C": {"the inhibitor": "By r²SCAN+rVV10, on W(110) the inhibitor stays unless it decomposes, and on Si₃N₄ it doesn't stay. On W(110) one more molecule would still lower the free energy, by about 0.8 eV, so a real layer may be denser, and may block better. On W(110) no rate is given for the layer's loss by heat or H₂O.", "without the inhibitor": "By r²SCAN+rVV10, on W(110) the precursor binds by 3.1 eV and stays, and is assumed to be taken up at every collision, which is an upper limit, as any barrier on its way in is left out. On Si₃N₄ the precursor binds by 2.1 eV and stays, and is assumed to be taken up at every collision, which is an upper limit, as any barrier on its way in is left out. Its calculated uptake is within tenfold on the two by all 3 methods. It's over 1 s⁻¹ on both by all 3 methods."}}}